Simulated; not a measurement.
{"formula": "NaLiTeCl6", "space_group": "P-31c", "property": "Bader charges", "method": {"name": "r²SCAN+rVV10, with Bader's analysis of the density", "program": "our DFT code", "known_error": "In our tests on over 100 crystals, our DFT code's and VASP's mean charges of an element differed by 0.01 e in the median, and by about 0.3 e at most, in perchlorates, where our DFT code's match a calculation with all the electrons."}, "notes": ["A Bader charge is not an oxidation state: in a salt it's usually smaller, and in an alloy it also counts how the atoms share the space.", "Our own script averages the atoms' charges, and gives any maximum of the density on a bond between two like atoms of a non-metal or metalloid to those atoms.", "The values leave out spin–orbit coupling.", "The remaining notes are on the crystal's structure and ground state.", "The gap of a halide in r²SCAN+rVV10 is typically 25 to 35% too narrow, by our tests.", "With spin–orbit coupling a gap in r²SCAN+rVV10 is usually too narrow, so it needn't be nearer the real one than the gap without."], "structure": {"cell": {"a": 6.484, "c": 12.109}, "sites": [["Na", "2b", 0, 0, 0], ["Li", "2c", "1/3", "2/3", 0.25], ["Te", "2d", "2/3", "1/3", 0.25], ["Cl", "12i", -0.0018, 0.354, 0.6303]], "relaxed_in": "r²SCAN+rVV10", "starting_structure": "a calculated one from the Alexandria database"}, "values": {"mean_charges_e": {"Na": 0.89, "Li": 0.91, "Te": 1.86, "Cl": -0.61}, "mean_basin_volumes_Å3": {"Na": 9.4, "Li": 3.6, "Te": 17.1, "Cl": 31.6}}, "ground_state": {"method": "r²SCAN+rVV10", "program": "our DFT code", "energy_above_hull_meV_per_atom": 9, "magnetic_order": "none"}, "run_times": {"this_property": ["Our DFT code, r²SCAN+rVV10 single point with Bader charges (18 atoms, 108 k-points): 16 s on 16 vCPUs (Intel Xeon)."]}}